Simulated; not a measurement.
{"formula": "Pd9AuSn2", "space_group": "P4/mmm", "property": "orbital make-up of the electronic states", "method": {"name": "r²SCAN, with Löwdin's projections of the states", "program": "our DFT code", "known_error": "In our tests on 61 crystals, our DFT code and VASP agreed within 0.05 eV on a centre and 1 point on a share nine times in ten, but another choice of orbitals often changes a share by 10 to 60% of itself, and typically moves a centre by 0.1 eV, or by 0.3 for an early metal's d and 0.7 for a metal's p."}, "notes": ["Our DFT code projects the states on free atoms' orbitals, made orthogonal by Löwdin's method, and our own script averages over energy, so counts and shares are approximate.", "A shell's centre is the mean energy of the middle 80% of its filled states, over all its element's atoms, and its marks are the means around their 10% and 90% points. Its count includes its share of the bonds, so a formally empty shell has one too.", "Energies are from the Fermi level, and states are counted down to −12 eV, or −17 for Sn 5s and Sn 5p. A shell may have gaps between its marks, so its centre is a mean and needn't be a level. Weight in a distant band can pull a mark far out, and the centre too.", "Densities of states are of both spins, and are converged to about 5%, except beside narrow peaks and in dips. Those at the Fermi level are averaged over about 0.1 eV, so beside a steep edge they take in its tail.", "The rest of the states lies in shells that aren't named, such as most elements' outer s, or in no orbital, as between the atoms. Most metals' empty p shells aren't projected on, so their neighbours' counts and shares take in part of that weight.", "These states are calculated without spin–orbit coupling, which would split Au 5d and Sn 5p."], "values": {"filled_shells": {"Pd 4d": {"electrons_per_atom": 9.4, "centre_eV": -2.56, "lower_mark_eV": -4.7, "upper_mark_eV": -0.7}, "Au 5d": {"electrons_per_atom": 9.7, "centre_eV": -4.1, "lower_mark_eV": -5.3, "upper_mark_eV": -1.4}, "Sn 5s": {"electrons_per_atom": 1.4, "centre_eV": -7.9, "lower_mark_eV": -9.5, "upper_mark_eV": -1.3}, "Sn 5p": {"electrons_per_atom": 2.4, "centre_eV": -4.25, "lower_mark_eV": -5.8, "upper_mark_eV": -1.5}}, "states_at_the_fermi_level_per_eV_per_atom": 0.73, "mean_states_per_eV_per_atom_in_ranges_from_the_fermi_level": {"−1.5 to 0 eV": 1.4, "−0.3 to 0 eV": 0.96, "0 to 0.3 eV": 0.5, "0 to 1.5 eV": 0.32}, "shares_at_the_fermi_level_percent": {"Pd 4d": 72, "Sn 5p": 7, "Au 5d": 4, "Sn 5s": 3, "the rest": 14}, "states_at_the_fermi_level_per_eV_per_atom_of_its_element": {"Pd 4d": 0.7, "Au 5d": 0.31, "Sn 5s": 0.15, "Sn 5p": 0.31}}, "structure": {"cell": {"a": 4.009, "c": 11.847}, "sites": [["Pd", "1a", 0, 0, 0], ["Pd", "2e", 0, 0.5, 0.5], ["Pd", "2g", 0, 0, 0.3341], ["Pd", "4i", 0, 0.5, 0.1675], ["Au", "1c", 0.5, 0.5, 0], ["Sn", "2h", 0.5, 0.5, 0.3297]], "relaxed_in": "r²SCAN", "starting_structure": "a calculated one from the Alexandria database"}, "ground_state": {"method": "r²SCAN", "program": "our DFT code", "energy_above_hull_meV_per_atom": 24, "magnetic_order": "none"}, "notes_on_the_results": {"notes": ["Within 1.5 eV of the Fermi level the density of states, per eV and atom and averaged over about 0.1 eV, is highest (2.00) at the lower end of that range. Within 1.5 eV of the Fermi level it is lowest (0.20) at +0.95 eV."]}, "run_times": {"this_property": ["Our DFT code, r²SCAN single point with density of states (12 atoms, 243 k-points, 1,536-point k-mesh for the density of states): 20 s on 16 vCPUs (AMD EPYC)."]}}